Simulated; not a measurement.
{"formula": "Sr2ZnBi2", "space_group": "Pbcm", "property": "spin–orbit splittings at the band edges", "method": {"name": "r²SCAN with spin–orbit coupling", "program": "dft", "known_error": "In our tests on 11 semiconductors with no atom heavier than tellurium, r²SCAN's split-off energies were typically 5% under the measured ones (in Carrier and Wei, arXiv:cond-mat/0403409), while its gaps are usually too narrow, and its spin splittings have had only one test against measurement (Sakano et al., arXiv:1205.3005)."}, "notes": ["The bands, and so the gap, were made self-consistent with spin–orbit coupling, with no atom moved.", "The crystal has an inversion, which with time reversal keeps every level twofold, so no band's spins are split.", "Coordinates of k are in the reciprocal axes of the conventional cell.", "The remaining notes are on the crystal's structure and ground state.", "The ground state's two gaps alone don't show whether spin–orbit coupling has inverted the bands.", "Without spin–orbit coupling, the gap in r²SCAN+rVV10 of a compound of Pb, Bi or Po can be far wider than the real one, as it is in PbTe and Bi₂Te₃.", "With spin–orbit coupling a gap in r²SCAN+rVV10 is usually too narrow, unless the bands are inverted, so it needn't be nearer the real one than the gap without."], "caution": "Some of these results are doubtful; see the notes after them.", "values": {"r²SCAN_gap_without_the_coupling_eV": 0.46, "r²SCAN_gap_with_the_coupling_eV": 0.08, "valence_top_at": "Γ", "conduction_bottom_at": "near k = (0, 0, 0.48)", "valence_spin_splitting_meV": 0, "valence_spin_splitting_coefficient_α_eV_Å": 0, "conduction_spin_splitting_meV": 0, "conduction_spin_splitting_coefficient_α_eV_Å": 0}, "structure": {"cell": {"a": 9.45, "b": 8.188, "c": 8.634}, "sites": [["Sr", "4c", 0.1065, 0.25, 0], ["Sr", "4c", 0.6372, 0.25, 0], ["Zn", "4d", 0.3812, 0.0804, 0.25], ["Bi", "4d", 0.1304, 0.9282, 0.25], ["Bi", "4d", 0.3673, 0.4132, 0.25]], "relaxed_in": "r²SCAN+rVV10", "starting_structure": "a calculated one from the Alexandria database"}, "ground_state": {"method": "r²SCAN+rVV10", "program": "dft", "energy_above_hull_meV_per_atom": 0, "magnetic_order": "none"}, "notes_on_the_results": {"notes": ["In so narrow a gap the coupling may have inverted the bands, which this calculation doesn't check.", "Without the coupling, the valence edge at Γ has three levels within 690 meV. With it, the second pair of levels there lies 342 meV lower than the first, and the third 1.03 eV lower. The closest fit to one threefold level has a split-off energy of 665 meV. That doesn't count as a value, since levels so far apart may be unrelated, and fit by chance.", "Without the coupling, the conduction edge isn't a threefold level that lies clear of the other bands, so it gets no split-off energy."]}, "run_times": {"this_property": ["r²SCAN single point (20 atoms, 3×3×3 k-mesh): 20 s on 4 vCPUs (AMD EPYC).", "r²SCAN single point (20 atoms, 72 k-points): 11 s on 16 vCPUs (AMD EPYC).", "r²SCAN single point with band energies, 2 runs (20 atoms, 36 k-points): 20 s (bands at 29 k-points) and 31 s (bands at 72 k-points) on 16 vCPUs (AMD EPYC).", "r²SCAN single point with band energies (20 atoms, 36 k-points, bands at 7 k-points): 30 s on 4 vCPUs (AMD EPYC).", "r²SCAN+SOC single point with band energies (20 atoms, 36 k-points, with a search for the band edges over many further k-points): 42 s on 16 vCPUs (AMD EPYC).", "Together these used 31 vCPU-minutes."]}}